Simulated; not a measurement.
{"formula": "Cs2TiI4", "space_group": "Fmmm", "property": "relaxed structure and formation energy", "method": {"name": "r²SCAN+U+rVV10 (U = 1.4 eV on Ti)", "program": "our DFT code", "known_error": "On oxides and halides with a U in our tests, it missed measured formation enthalpies by 0.03 eV per atom and volumes by 2% on average. Its competing phases and elements may have used any of our builds. Put on one zero, their energies agreed within 0.13 meV per atom in nine of ten, but about one magnetic run in fifty ended in another state."}, "notes": ["A learned potential took the relaxation's first steps, and DFT finished it. No distortion of lower symmetry was looked for, except any that an order of spins or orbitals brings, so the crystal may be unstable against one.", "The values with spin–orbit coupling rest on a further run, with no atom moved and the spins started along c. All the others leave it out. In our tests on six compounds, our DFT code and VASP differed by 0.01 eV per atom on average in the coupling's effect on the formation energy.", "The hull is built from a list of measured and predicted phases of these elements, in the same method. Most of those were relaxed by a learned potential and then loosely by DFT, which in a few left the potential's cell as it was.", "The energies of the metals with a U, and of O₂, F₂ and Cl₂, each have a shift that is fitted to measured formation enthalpies.", "A label such as I1 counts that element's sites, in the structure's order.", "The formation energy is relative to bcc Cs, Ti's fitted energy and solid I₂.", "Our list of phases has no other structure of this formula, so none was compared.", "Its gap is called direct or indirect in the zone of the magnetic cell, which is twice as large as the crystal's primitive cell and folds its bands.", "In our tests on five chlorides and bromides, the gap in r²SCAN with a U was up to 1.5 eV too narrow.", "r²SCAN+U+rVV10 can choose the wrong magnetic order, or give one to a crystal that really has none.", "With a U, an order of the d orbitals can distort a crystal far more than it really does."], "caution": "Some of these results are doubtful; see the notes after them.", "structure": {"cell": {"a": 8.203, "b": 8.244, "c": 18.771}, "sites": [["Cs", "8i", 0, 0, 0.3597], ["Ti", "4a", 0, 0, 0], ["I", "8e", 0.25, 0.25, 0], ["I", "8i", 0, 0, 0.1577]], "relaxed_in": "r²SCAN+U+rVV10 (U = 1.4 eV on Ti)", "before_relaxation": {"source": "a calculated one from the Alexandria database", "space_group": "I4/mmm", "cell": {"a": 5.798, "c": 19.246}, "sites": [["Cs", "4e", 0, 0, 0.3579], ["Ti", "2a", 0, 0, 0], ["I", "4c", 0, 0.5, 0], ["I", "4e", 0, 0, 0.1538]]}}, "values": {"formation_energy_eV_per_atom": -1.451, "energy_above_hull_meV_per_atom": 34, "band_gap_eV": 2.08, "gap_is_direct": false, "least_direct_gap_eV": 2.19, "density_g_per_cm3": 4.3, "volume_Å3_per_atom": 45.33, "magnetic_order": "antiferromagnetic", "kind_of_order_is_decided_in_this_method": true, "net_moment_μB_per_formula_unit": 0.0, "formation_energy_with_spin_orbit_eV_per_atom": -1.435, "band_gap_with_spin_orbit_eV": 2.06, "dimensions_of_bonding": 3, "is_polar": false, "nearest_neighbours_Å": {"Ti–I": 2.91, "Cs–I": 3.79}, "neighbours": {"Cs": "9 I at 3.79 to 4.13 Å", "Ti": "6 I (4 at 2.91 and 2 at 2.96 Å) [TiI₆ octahedron]", "I1": "2 Ti at 2.91 Å (180° apart) and 4 Cs at 3.92 Å", "I2": "1 Ti at 2.96 Å and 5 Cs (1 at 3.79, 2 at 4.11 and 2 at 4.13 Å)"}, "lowest_mixture_of_other_formulas": [{"formula": "CsTiI3", "space_group": "P6_3/mmc", "share_of_atoms": 0.714, "formation_energy_eV_per_atom": -1.357, "structure_is_from": "the Materials Project"}, {"formula": "CsI", "space_group": "Pm-3m", "share_of_atoms": 0.286, "formation_energy_eV_per_atom": -1.802, "structure_is_from": "the Materials Project"}], "energy_above_that_mixture_meV_per_atom": 34}, "notes_on_the_results": {"notes": ["The crystal's structure is within 0.1 Å of space group I4/mmm.", "The crystal's relaxation began in space group I4/mmm with 7 atoms in the primitive cell, and didn't keep that symmetry.", "Through its 6 I, Ti shares corners with 4 Ti (Ti–I–Ti 180°). That count leaves out Cs.", "Occupations of the d shells' natural orbitals, out of 1 for each spin, with U = 1.4 eV on Ti: Ti, majority 0.99 × 2, 0.16, 0.14, 0.05 and minority 0.13, 0.12, 0.04 × 2, 0.03.", "The electrons with a U may settle in several states, and this is the lowest that a search found in this cell. The orbitals with a U have less symmetry than the starting structure, and the atoms were free to follow."]}, "run_times": {"relaxation_and_ground_state": ["The learned potential PET-MAD, first guess at the structure, which DFT may not use (7 atoms): 15 s on 4 vCPUs (Intel Xeon).", "Our DFT code, r²SCAN+U+rVV10 single point, 14 runs: from 13 s (7 atoms, 32 k-points, spin-polarised) to 65 s (14 atoms, 12 k-points, spin-polarised, light settings) on 4 vCPUs (Intel Xeon), summing to 5.8 min.", "Our DFT code, r²SCAN+U+rVV10 single point (14 atoms, 16 k-points, spin-polarised, light settings): 13 s on 16 vCPUs (Intel Xeon).", "Our DFT code, r²SCAN+U+rVV10 search for the lowest filling of the orbitals, 3 runs (spin-polarised, light settings): from 59 s (14 atoms, 6 k-points) to 2.7 min (7 atoms, 9 k-points) on 4 vCPUs (Intel Xeon), summing to 6.0 min.", "Our DFT code, r²SCAN+U+rVV10 relaxation (7 atoms, 32 k-points, spin-polarised, 6 steps): 49 s on 4 vCPUs (Intel Xeon).", "Our DFT code, r²SCAN+U+rVV10 relaxation, 5 runs (spin-polarised): from 18 s (7 atoms, 30 k-points, 4 steps) to 91 s (7 atoms, 144 k-points, 2 steps) on 16 vCPUs (Intel Xeon), summing to 3.5 min.", "Our DFT code, r²SCAN+U+rVV10 single point with band energies, 4 runs (14 atoms, spin-polarised): from 17 s (12 k-points, bands at 13 k-points) to 2.7 min (72 k-points, bands at 76 k-points) on 16 vCPUs (Intel Xeon), summing to 4.7 min.", "Our DFT code, r²SCAN+U+rVV10+SOC single point with band energies (14 atoms, 12 k-points, bands at 13 k-points): 64 s on 16 vCPUs (Intel Xeon).", "Together these used 3.4 vCPU-hours."]}}